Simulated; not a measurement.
{"formula": "NaCl", "space_group": "Fm-3m", "property": "the band gap in LAK, TASK, mTASK or HLE17, semilocal stand-ins for a hybrid", "method": {"name": "a meta-GGA made for gaps, starting from the crystal as relaxed in r²SCAN", "program": "VASP 6.6.1", "settings": {"functional": "mTASK"}, "run_in": "mTASK", "in_general": "Each meta-GGA is self-consistent on the ground state's structure and magnetic order, without spin–orbit coupling. In our tests against measured gaps, mean errors for s–p semiconductors and wide-gap insulators were: TASK +0.1 and −0.5 eV, mTASK +0.4 and +0.5, LAK −0.2 and −2.4, HLE17 −0.3 and −1.7, and r²SCAN −0.6 and −2.5. All were low for oxides with empty d shells, and TASK averaged −0.7 in oxides and fluorides. VASP gives the levels, and our own scripts find the band edges. Any check in GPAW calls Libxc through a wrapper of our own for LAK and HLE17, and makes some of its PAW files afresh."}, "values": {"band_gap_in_mTASK_in_eV": 10.13, "excess_of_the_least_direct_gap_over_the_band_gap_in_mTASK_in_eV": 0}, "structure": {"cell": {"a": 5.606}, "sites": [["Na", "4a", 0, 0, 0], ["Cl", "4b", 0.5, 0.5, 0.5]], "relaxed_in": "r²SCAN", "starting_structure": "a measured one from the Crystallography Open Database"}, "notes_on_the_results": {"notes": ["Band gap in mTASK, by VASP, on the structure that r²SCAN gave: 10.13 eV, direct, at Γ.", "Band gap in r²SCAN itself, by our DFT code in the ground state: 5.97 eV, direct, at Γ."]}, "run_times": {"this_calculation": ["VASP, mTASK ground state and band-edge search (2 atoms, 6×6×6 k-mesh): 20 s on 16 vCPUs (AMD EPYC)."]}}